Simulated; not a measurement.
{"formula": "LaTiSi2O7", "space_group": "C2", "property": "magnetic ground state among collinear orders", "method": {"name": "r²SCAN+U (U = 1.4 eV on Ti)", "program": "dft", "known_error": "On oxides and halides with a U in our tests, it told rightly whether a magnet has a net moment or is an antiferromagnet in 158 of 184, missed measured ordered moments by 0.3 μB on average, and gave an order to 10 of 11 that really have none. Its competing phases and elements may have used any of our builds. Put on one zero, their energies agreed within 0.13 meV per atom in nine of ten, but about one magnetic run in fifty ended in another state."}, "notes": ["The moments are spins alone, and a site's is that within a sphere whose radius is about 0.4 of its atom's shortest bond.", "A U can give moments to a compound with one d electron that really has none, as it does the metal SrVO₃, and VO₂, whose ions really pair."], "caution": "Some of these results are doubtful; see the notes after them.", "values": {"magnetic_order": "ferromagnetic", "kind_of_order_is_decided_in_this_method": false, "net_moment_μB_per_formula_unit": 1.0, "magnetisation_T": 0.085, "site_moments_μB": {"Ti": 0.71}, "list_of_orders": [{"order": "parallel spins", "energy_meV_per_magnetic_atom": 0}, {"order": "spins opposed in none of the Ti–Ti pairs at 4.66 Å and half at 5.53 Å", "energy_meV_per_magnetic_atom": 0.2}, {"order": "spins opposed in all of the Ti–Ti pairs at 4.66 Å and none at 5.53 Å", "energy_meV_per_magnetic_atom": 0.2}, {"order": "spins opposed in all of the Ti–Ti pairs at 4.66 Å and half at 5.53 Å", "energy_meV_per_magnetic_atom": 0.3}]}, "structure": {"cell": {"a": 6.865, "b": 8.676, "c": 4.66, "beta": 98.86}, "sites": [["La", "2a", 0, 0, 0], ["Ti", "2a", 0, 0.6053, 0], ["Si", "4c", 0.216, 0.2818, 0.422], ["O", "2b", 0, 0.2181, 0.5], ["O", "4c", 0.132, 0.7882, 0.2785], ["O", "4c", 0.1925, 0.4411, 0.2395], ["O", "4c", 0.2205, 0.6421, 0.7819]], "relaxed_in": "r²SCAN+U (U = 1.4 eV on Ti)", "starting_structure": "a calculated one from the Alexandria database"}, "ground_state": {"method": "r²SCAN+U", "program": "dft", "energy_above_hull_meV_per_atom": 28}, "notes_on_the_results": {"notes": ["By their coarse meshes of k-points, the list's energies can be several meV off.", "The lowest orders that were compared lie within 1 meV per magnetic atom of each other, so in this method the crystal would order only below about 10 K, if at all, unless other pairs of spins couple more strongly.", "The magnetic order is undecided, since the lowest states are too close to rank with confidence. One of them has opposed spins and no net moment, and the values are for another.", "This is the lowest state found from seven collinear starts. The list's distances and energies, per Ti, are from rougher runs with fewer k-points, on the structure relaxed from parallel spins. With the full k-points, and relaxed only where that promised a gain, the best other state lies 0.2 meV per Ti higher. In the rougher runs, an opposed order at +0.2 meV per Ti has a gap in r²SCAN+U that is 0.10 eV wider than parallel spins'. The list leaves out further states, from +0.4 up.", "The electrons with a U may settle in several states, and this is the lowest that a search found in this cell."]}}